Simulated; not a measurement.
{"series": "Core levels after adsorption of W(NtBu)2(NMe2)2 on the metals, nitrides and oxides that meet in selective deposition", "what_changes": "the surface", "about": "These values are gathered from the members' own records, and the series may have further members that aren't given here. A pair of members is compared in the methods that have both. The methods disagree on it if two put it in opposite orders, each by more than any stated margin, and it's otherwise too close to tell if one is within that margin. Signs are counted likewise. A percentage is null where the mean size is within the margin. Agreement between methods doesn't show that they're right.", "quantities": [{"quantity": "W 4f7/2 binding energy from the Fermi level, in eV", "methods_and_checks": ["Plane-wave PAW DFT in VASP 6.6.1, as the difference of total energies with and without a core hole, corrected on a surface for the hole's periodic images. Each functional takes the same structure, which r²SCAN+rVV10 in our DFT code relaxed, mostly from a learned potential's proposal. Each element's binding energies are tied to one measured line, so the functionals' agreement on their size shows little, and it's their changes between members that test them. The runs have a frozen core, and on our test molecules r²SCAN's 2p shifts of Al, Si, P and S were on average 6 to 7% larger than all-electron PySCF's, by up to 0.6 eV, and some metals' were off by as large a share or more. A small shift whose initial- and final-state parts nearly cancel can be off by a larger one. A member with unlike atoms of an element gives the sort that its note names. Unless the quantity names an element, that atom can be of another element from one member to the next, as the one that binds comes first. Outside metals each face has its own zero, its vacuum level, so a change of binding energy between faces includes that of their potentials, and spectra wouldn't show it as it stands. Members can differ in their site and coverage, and their own records have the known errors."], "members": [{"member": "bare Cu(111)", "note": "4f7/2 of W in W(NtBu)2(NMe2)2, bonded to 4 N; its sort is unchecked against measurements", "r²SCAN": 33.16, "RPBE": 33.03, "PBEsol": 32.95}, {"member": "bare Ru(0001)", "note": "4f7/2 of W in W(NtBu)2(NMe2)2, bonded to 4 N, and to Ru of the surface; its own record has a doubt; its sort is unchecked against measurements", "r²SCAN": 32.3, "RPBE": 32.2, "PBEsol": 32.16}, {"member": "bare Mo(110)", "note": "4f7/2 of W in W(NtBu)2(NMe2)2, bonded to 4 N, and to Mo of the surface; its own record has a doubt; its sort is unchecked against measurements", "r²SCAN": 31.93, "RPBE": 31.87, "PBEsol": 31.84}], "agreement": {"margin": 0.1, "all methods": {"on_each_member's_sign": {"agree": 3, "disagree": 0}, "on_each_pair's_order": {"agree": 3, "disagree": 0}}, "RPBE against r²SCAN": {"on_each_member's_sign": {"agree": 3, "disagree": 0}, "on_each_pair's_order": {"agree": 3, "disagree": 0}, "mean_difference": -0.0967, "mean_absolute_difference_as_percent_of_the_mean_size": 0.3, "mean_absolute_difference_in_changes_between_members_as_percent_of_their_mean_size": 5.7}, "PBEsol against r²SCAN": {"on_each_member's_sign": {"agree": 3, "disagree": 0}, "on_each_pair's_order": {"agree": 3, "disagree": 0}, "mean_difference": -0.147, "mean_absolute_difference_as_percent_of_the_mean_size": 0.5, "mean_absolute_difference_in_changes_between_members_as_percent_of_their_mean_size": 9.8}}}, {"quantity": "shift from free W(NtBu)2(NMe2)2's W bonded to 4 N, in eV", "methods_and_checks": ["Plane-wave PAW DFT in VASP 6.6.1, as the difference of total energies with and without a core hole, corrected on a surface for the hole's periodic images. Each functional takes the same structure, which r²SCAN+rVV10 in our DFT code relaxed, mostly from a learned potential's proposal. Each element's binding energies are tied to one measured line, so the functionals' agreement on their size shows little, and it's their changes between members that test them. The runs have a frozen core, and on our test molecules r²SCAN's 2p shifts of Al, Si, P and S were on average 6 to 7% larger than all-electron PySCF's, by up to 0.6 eV, and some metals' were off by as large a share or more. A small shift whose initial- and final-state parts nearly cancel can be off by a larger one. A member with unlike atoms of an element gives the sort that its note names. Unless the quantity names an element, that atom can be of another element from one member to the next, as the one that binds comes first. Outside metals each face has its own zero, its vacuum level, so a change of binding energy between faces includes that of their potentials, and spectra wouldn't show it as it stands. Members can differ in their site and coverage, and their own records have the known errors."], "members": [{"member": "bare Cu(111)", "note": "4f7/2 of W in W(NtBu)2(NMe2)2, bonded to 4 N; counted from free W(NtBu)2(NMe2)2's W bonded to 4 N; its sort is unchecked against measurements", "r²SCAN": -0.13, "RPBE": -0.23, "PBEsol": 0.0}, {"member": "bare Ru(0001)", "note": "4f7/2 of W in W(NtBu)2(NMe2)2, bonded to 4 N, and to Ru of the surface; counted from free W(NtBu)2(NMe2)2's W bonded to 4 N; its own record has a doubt; its sort is unchecked against measurements", "r²SCAN": -0.8, "RPBE": -0.79, "PBEsol": -0.53}, {"member": "bare Mo(110)", "note": "4f7/2 of W in W(NtBu)2(NMe2)2, bonded to 4 N, and to Mo of the surface; counted from free W(NtBu)2(NMe2)2's W bonded to 4 N; its own record has a doubt; its sort is unchecked against measurements", "r²SCAN": -1.58, "RPBE": -1.54, "PBEsol": -1.28}, {"member": "β-Si₃N₄(0001) with 6.0 NH₂ and 6.0 NH per nm²", "note": "4f7/2 of W in W(NtBu)2(NMe2)2 (which has no bond to the surface), bonded to 4 N; counted from free W(NtBu)2(NMe2)2's W bonded to 4 N; its sort is unchecked against measurements", "r²SCAN": -0.63, "HSE06": -0.64, "PBEsol": -0.67}, {"member": "hydroxylated α-Al₂O₃(0001), with 15.3 bridging OH per nm²", "note": "4f7/2 of W in W(NtBu)2(NMe2)2 (which has no bond to the surface), bonded to 4 N; counted from free W(NtBu)2(NMe2)2's W bonded to 4 N; its sort is unchecked against measurements", "r²SCAN": -0.59, "HSE06": -0.6, "PBEsol": -0.63}, {"member": "hydroxylated monoclinic HfO₂(-111), with 2.3 terminal OH and 2.3 bridging OH per nm²", "note": "4f7/2 of W in W(NtBu)2(NMe2)2, bonded to 4 N, and to O of the surface; counted from free W(NtBu)2(NMe2)2's W bonded to 4 N; its sort is unchecked against measurements", "r²SCAN": 0.35, "HSE06": 0.33, "PBEsol": 0.34}, {"member": "α-cristobalite SiO₂(101) with 4.9 single silanols per nm²", "note": "4f7/2 of W in W(NtBu)2(NMe2)2 (which has no bond to the surface), bonded to 4 N; counted from free W(NtBu)2(NMe2)2's W bonded to 4 N; its sort is unchecked against measurements", "r²SCAN": 0.88, "HSE06": 0.89, "PBEsol": 0.86}, {"member": "α-cristobalite SiO₂(101) with 2.4 OSiMe₃ and 2.4 OH per nm²", "note": "4f7/2 of W in W(NtBu)2(NMe2)2 (which has no bond to the surface), bonded to 4 N; counted from free W(NtBu)2(NMe2)2's W bonded to 4 N; its sort is unchecked against measurements", "r²SCAN": -0.65, "HSE06": -0.65, "PBEsol": -0.68}], "agreement": {"margin": 0.1, "all methods": {"on_each_member's_sign": {"agree": 7, "disagree": 0, "too_close_to_tell": 1}, "on_each_pair's_order": {"agree": 22, "disagree": 2, "too_close_to_tell": 4}}, "PBEsol against r²SCAN": {"on_each_member's_sign": {"agree": 7, "disagree": 0, "too_close_to_tell": 1}, "on_each_pair's_order": {"agree": 22, "disagree": 2, "too_close_to_tell": 4}, "mean_difference": 0.07, "mean_absolute_difference_as_percent_of_the_mean_size": 15.0, "mean_absolute_difference_in_changes_between_members_as_percent_of_their_mean_size": 18.0}, "HSE06 against r²SCAN": {"on_each_member's_sign": {"agree": 5, "disagree": 0}, "on_each_pair's_order": {"agree": 7, "disagree": 0, "too_close_to_tell": 3}, "mean_difference": -0.006, "mean_absolute_difference_as_percent_of_the_mean_size": 1.6, "mean_absolute_difference_in_changes_between_members_as_percent_of_their_mean_size": 1.7}, "RPBE against r²SCAN": {"on_each_member's_sign": {"agree": 3, "disagree": 0}, "on_each_pair's_order": {"agree": 3, "disagree": 0}, "mean_difference": -0.0167, "mean_absolute_difference_as_percent_of_the_mean_size": 6.0, "mean_absolute_difference_in_changes_between_members_as_percent_of_their_mean_size": 9.7}}}, {"quantity": "N 1s binding energy from the Fermi level, in eV", "methods_and_checks": ["Plane-wave PAW DFT in VASP 6.6.1, as the difference of total energies with and without a core hole, corrected on a surface for the hole's periodic images. Each functional takes the same structure, which r²SCAN+rVV10 in our DFT code relaxed, mostly from a learned potential's proposal. Each element's binding energies are tied to one measured line, so the functionals' agreement on their size shows little, and it's their changes between members that test them. The runs have a frozen core, and on our test molecules r²SCAN's 2p shifts of Al, Si, P and S were on average 6 to 7% larger than all-electron PySCF's, by up to 0.6 eV, and some metals' were off by as large a share or more. A small shift whose initial- and final-state parts nearly cancel can be off by a larger one. A member with unlike atoms of an element gives the sort that its note names. Unless the quantity names an element, that atom can be of another element from one member to the next, as the one that binds comes first. Outside metals each face has its own zero, its vacuum level, so a change of binding energy between faces includes that of their potentials, and spectra wouldn't show it as it stands. Members can differ in their site and coverage, and their own records have the known errors."], "members": [{"member": "bare Cu(111)", "note": "1s of N in W(NtBu)2(NMe2)2, bonded to 2 C and W, and to Cu of the surface; its sort is unchecked against measurements", "r²SCAN": 398.66, "RPBE": 398.71, "PBEsol": 398.82}, {"member": "bare Ru(0001)", "note": "1s of N in W(NtBu)2(NMe2)2, bonded to C and W, and to 2 Ru of the surface; its own record has a doubt; its sort is unchecked against measurements", "r²SCAN": 397.06, "RPBE": 397.18, "PBEsol": 397.4}, {"member": "bare Mo(110)", "note": "1s of N in W(NtBu)2(NMe2)2, bonded to C and W, and to Mo of the surface; its own record has a doubt; its sort is unchecked against measurements", "r²SCAN": 396.9, "RPBE": 396.98, "PBEsol": 397.18}]}, {"quantity": "shift from free W(NtBu)2(NMe2)2's N bonded to 2 C and W, in eV", "methods_and_checks": ["Plane-wave PAW DFT in VASP 6.6.1, as the difference of total energies with and without a core hole, corrected on a surface for the hole's periodic images. Each functional takes the same structure, which r²SCAN+rVV10 in our DFT code relaxed, mostly from a learned potential's proposal. Each element's binding energies are tied to one measured line, so the functionals' agreement on their size shows little, and it's their changes between members that test them. The runs have a frozen core, and on our test molecules r²SCAN's 2p shifts of Al, Si, P and S were on average 6 to 7% larger than all-electron PySCF's, by up to 0.6 eV, and some metals' were off by as large a share or more. A small shift whose initial- and final-state parts nearly cancel can be off by a larger one. A member with unlike atoms of an element gives the sort that its note names. Unless the quantity names an element, that atom can be of another element from one member to the next, as the one that binds comes first. Outside metals each face has its own zero, its vacuum level, so a change of binding energy between faces includes that of their potentials, and spectra wouldn't show it as it stands. Members can differ in their site and coverage, and their own records have the known errors."], "members": [{"member": "bare Cu(111)", "note": "1s of N in W(NtBu)2(NMe2)2, bonded to 2 C and W, and to Cu of the surface; counted from free W(NtBu)2(NMe2)2's N bonded to 2 C and W; its sort is unchecked against measurements", "r²SCAN": 0.19, "RPBE": 0.06, "PBEsol": 0.25}, {"member": "bare Ru(0001)", "note": "1s of N in W(NtBu)2(NMe2)2, bonded to 2 C and W, and to Ru of the surface; counted from free W(NtBu)2(NMe2)2's N bonded to 2 C and W; its own record has a doubt; its sort is unchecked against measurements", "r²SCAN": -0.26, "RPBE": -0.32, "PBEsol": -0.08}, {"member": "bare Mo(110)", "note": "1s of N in W(NtBu)2(NMe2)2, bonded to 2 C and W, and to Mo of the surface; counted from free W(NtBu)2(NMe2)2's N bonded to 2 C and W; its own record has a doubt; its sort is unchecked against measurements", "r²SCAN": -0.55, "RPBE": -0.63, "PBEsol": -0.4}, {"member": "β-Si₃N₄(0001) with 6.0 NH₂ and 6.0 NH per nm²", "note": "1s of N in W(NtBu)2(NMe2)2 (which has no bond to the surface), bonded to 2 C and W; counted from free W(NtBu)2(NMe2)2's N bonded to 2 C and W; its sort is unchecked against measurements", "r²SCAN": -0.73, "HSE06": -0.74, "PBEsol": -0.76}, {"member": "hydroxylated α-Al₂O₃(0001), with 15.3 bridging OH per nm²", "note": "1s of N in W(NtBu)2(NMe2)2 (which has no bond to the surface), bonded to 2 C and W; counted from free W(NtBu)2(NMe2)2's N bonded to 2 C and W; its sort is unchecked against measurements", "r²SCAN": -0.69, "HSE06": -0.71, "PBEsol": -0.73}, {"member": "hydroxylated monoclinic HfO₂(-111), with 2.3 terminal OH and 2.3 bridging OH per nm²", "note": "1s of N in W(NtBu)2(NMe2)2, bonded to 2 C and W, and to Hf of the surface; counted from free W(NtBu)2(NMe2)2's N bonded to 2 C and W; its sort is unchecked against measurements", "r²SCAN": -0.31, "HSE06": -0.28, "PBEsol": -0.31}, {"member": "α-cristobalite SiO₂(101) with 4.9 single silanols per nm²", "note": "1s of N in W(NtBu)2(NMe2)2 (which has no bond to the surface), bonded to 2 C and W; counted from free W(NtBu)2(NMe2)2's N bonded to 2 C and W; its sort is unchecked against measurements", "r²SCAN": 0.76, "HSE06": 0.77, "PBEsol": 0.74}, {"member": "α-cristobalite SiO₂(101) with 2.4 OSiMe₃ and 2.4 OH per nm²", "note": "1s of N in W(NtBu)2(NMe2)2 (which has no bond to the surface), bonded to 2 C and W; counted from free W(NtBu)2(NMe2)2's N bonded to 2 C and W; its sort is unchecked against measurements", "r²SCAN": -0.85, "HSE06": -0.89, "PBEsol": -0.88}], "agreement": {"margin": 0.1, "all methods": {"on_each_member's_sign": {"agree": 6, "disagree": 0, "too_close_to_tell": 2}, "on_each_pair's_order": {"agree": 25, "disagree": 0, "too_close_to_tell": 3}}, "PBEsol against r²SCAN": {"on_each_member's_sign": {"agree": 7, "disagree": 0, "too_close_to_tell": 1}, "on_each_pair's_order": {"agree": 25, "disagree": 0, "too_close_to_tell": 3}, "mean_difference": 0.0337, "mean_absolute_difference_as_percent_of_the_mean_size": 11.8, "mean_absolute_difference_in_changes_between_members_as_percent_of_their_mean_size": 15.7}, "HSE06 against r²SCAN": {"on_each_member's_sign": {"agree": 5, "disagree": 0}, "on_each_pair's_order": {"agree": 9, "disagree": 0, "too_close_to_tell": 1}, "mean_difference": -0.006, "mean_absolute_difference_as_percent_of_the_mean_size": 3.3, "mean_absolute_difference_in_changes_between_members_as_percent_of_their_mean_size": 4.7}, "RPBE against r²SCAN": {"on_each_member's_sign": {"agree": 2, "disagree": 0, "too_close_to_tell": 1}, "on_each_pair's_order": {"agree": 3, "disagree": 0}, "mean_difference": -0.09, "mean_absolute_difference_as_percent_of_the_mean_size": 27.0, "mean_absolute_difference_in_changes_between_members_as_percent_of_their_mean_size": 9.5}}}, {"quantity": "C 1s binding energy from the Fermi level, in eV", "methods_and_checks": ["Plane-wave PAW DFT in VASP 6.6.1, as the difference of total energies with and without a core hole, corrected on a surface for the hole's periodic images. Each functional takes the same structure, which r²SCAN+rVV10 in our DFT code relaxed, mostly from a learned potential's proposal. Each element's binding energies are tied to one measured line, so the functionals' agreement on their size shows little, and it's their changes between members that test them. The runs have a frozen core, and on our test molecules r²SCAN's 2p shifts of Al, Si, P and S were on average 6 to 7% larger than all-electron PySCF's, by up to 0.6 eV, and some metals' were off by as large a share or more. A small shift whose initial- and final-state parts nearly cancel can be off by a larger one. A member with unlike atoms of an element gives the sort that its note names. Unless the quantity names an element, that atom can be of another element from one member to the next, as the one that binds comes first. Outside metals each face has its own zero, its vacuum level, so a change of binding energy between faces includes that of their potentials, and spectra wouldn't show it as it stands. Members can differ in their site and coverage, and their own records have the known errors."], "members": [{"member": "bare Cu(111)", "note": "1s of C in W(NtBu)2(NMe2)2, bonded to 3 H and N; its sort is unchecked against measurements", "r²SCAN": 285.48, "RPBE": 285.47, "PBEsol": 285.39}, {"member": "bare Ru(0001)", "note": "1s of C in W(NtBu)2(NMe2)2, bonded to 3 H and C, and to Ru of the surface; its own record has a doubt; its sort is unchecked against measurements", "r²SCAN": 284.35, "RPBE": 284.35, "PBEsol": 284.32}, {"member": "bare Mo(110)", "note": "1s of C in W(NtBu)2(NMe2)2, bonded to 3 H and N; its own record has a doubt; its sort is unchecked against measurements", "r²SCAN": 285.28, "RPBE": 285.24, "PBEsol": 285.21}]}, {"quantity": "shift from free W(NtBu)2(NMe2)2's C bonded to 3 H and N, in eV", "methods_and_checks": ["Plane-wave PAW DFT in VASP 6.6.1, as the difference of total energies with and without a core hole, corrected on a surface for the hole's periodic images. Each functional takes the same structure, which r²SCAN+rVV10 in our DFT code relaxed, mostly from a learned potential's proposal. Each element's binding energies are tied to one measured line, so the functionals' agreement on their size shows little, and it's their changes between members that test them. The runs have a frozen core, and on our test molecules r²SCAN's 2p shifts of Al, Si, P and S were on average 6 to 7% larger than all-electron PySCF's, by up to 0.6 eV, and some metals' were off by as large a share or more. A small shift whose initial- and final-state parts nearly cancel can be off by a larger one. A member with unlike atoms of an element gives the sort that its note names. Unless the quantity names an element, that atom can be of another element from one member to the next, as the one that binds comes first. Outside metals each face has its own zero, its vacuum level, so a change of binding energy between faces includes that of their potentials, and spectra wouldn't show it as it stands. Members can differ in their site and coverage, and their own records have the known errors."], "members": [{"member": "bare Cu(111)", "note": "1s of C in W(NtBu)2(NMe2)2, bonded to 3 H and N; counted from free W(NtBu)2(NMe2)2's C bonded to 3 H and N; its sort is unchecked against measurements", "r²SCAN": -0.53, "RPBE": -0.7, "PBEsol": -0.53}, {"member": "bare Ru(0001)", "note": "1s of C in W(NtBu)2(NMe2)2, bonded to 3 H and N; counted from free W(NtBu)2(NMe2)2's C bonded to 3 H and N; its own record has a doubt; its sort is unchecked against measurements", "r²SCAN": -0.54, "RPBE": -0.66, "PBEsol": -0.47}, {"member": "bare Mo(110)", "note": "1s of C in W(NtBu)2(NMe2)2, bonded to 3 H and N; counted from free W(NtBu)2(NMe2)2's C bonded to 3 H and N; its own record has a doubt; its sort is unchecked against measurements", "r²SCAN": -0.95, "RPBE": -1.1, "PBEsol": -0.89}, {"member": "β-Si₃N₄(0001) with 6.0 NH₂ and 6.0 NH per nm²", "note": "1s of C in W(NtBu)2(NMe2)2 (which has no bond to the surface), bonded to 3 H and N; counted from free W(NtBu)2(NMe2)2's C bonded to 3 H and N; its sort is unchecked against measurements", "r²SCAN": -0.91, "HSE06": -0.91, "PBEsol": -0.95}, {"member": "hydroxylated α-Al₂O₃(0001), with 15.3 bridging OH per nm²", "note": "1s of C in W(NtBu)2(NMe2)2 (which has no bond to the surface), bonded to 3 H and N; counted from free W(NtBu)2(NMe2)2's C bonded to 3 H and N; its sort is unchecked against measurements", "r²SCAN": -0.89, "HSE06": -0.89, "PBEsol": -0.94}, {"member": "hydroxylated monoclinic HfO₂(-111), with 2.3 terminal OH and 2.3 bridging OH per nm²", "note": "1s of C in W(NtBu)2(NMe2)2, bonded to 3 H and N; counted from free W(NtBu)2(NMe2)2's C bonded to 3 H and N; its sort is unchecked against measurements", "r²SCAN": -1.01, "HSE06": -1.01, "PBEsol": -1.02}, {"member": "α-cristobalite SiO₂(101) with 4.9 single silanols per nm²", "note": "1s of C in W(NtBu)2(NMe2)2 (which has no bond to the surface), bonded to 3 H and N; counted from free W(NtBu)2(NMe2)2's C bonded to 3 H and N; its sort is unchecked against measurements", "r²SCAN": 0.4, "HSE06": 0.41, "PBEsol": 0.37}, {"member": "α-cristobalite SiO₂(101) with 2.4 OSiMe₃ and 2.4 OH per nm²", "note": "1s of C in W(NtBu)2(NMe2)2 (which has no bond to the surface), bonded to 3 H and N; counted from free W(NtBu)2(NMe2)2's C bonded to 3 H and N; its sort is unchecked against measurements", "r²SCAN": -0.91, "HSE06": -0.91, "PBEsol": -0.94}], "agreement": {"margin": 0.1, "all methods": {"on_each_member's_sign": {"agree": 8, "disagree": 0}, "on_each_pair's_order": {"agree": 17, "disagree": 0, "too_close_to_tell": 11}}, "PBEsol against r²SCAN": {"on_each_member's_sign": {"agree": 8, "disagree": 0}, "on_each_pair's_order": {"agree": 17, "disagree": 0, "too_close_to_tell": 11}, "mean_difference": -0.00375, "mean_absolute_difference_as_percent_of_the_mean_size": 4.7, "mean_absolute_difference_in_changes_between_members_as_percent_of_their_mean_size": 11.1}, "HSE06 against r²SCAN": {"on_each_member's_sign": {"agree": 5, "disagree": 0}, "on_each_pair's_order": {"agree": 5, "disagree": 0, "too_close_to_tell": 5}, "mean_difference": 0.002, "mean_absolute_difference_as_percent_of_the_mean_size": 0.2, "mean_absolute_difference_in_changes_between_members_as_percent_of_their_mean_size": 0.7}, "RPBE against r²SCAN": {"on_each_member's_sign": {"agree": 3, "disagree": 0}, "on_each_pair's_order": {"agree": 2, "disagree": 0, "too_close_to_tell": 1}, "mean_difference": -0.147, "mean_absolute_difference_as_percent_of_the_mean_size": 21.8, "mean_absolute_difference_in_changes_between_members_as_percent_of_their_mean_size": 11.9}}}, {"quantity": "shift from free W(NtBu)2(NMe2)2's N bonded to C and W, in eV", "methods_and_checks": ["Plane-wave PAW DFT in VASP 6.6.1, as the difference of total energies with and without a core hole, corrected on a surface for the hole's periodic images. Each functional takes the same structure, which r²SCAN+rVV10 in our DFT code relaxed, mostly from a learned potential's proposal. Each element's binding energies are tied to one measured line, so the functionals' agreement on their size shows little, and it's their changes between members that test them. The runs have a frozen core, and on our test molecules r²SCAN's 2p shifts of Al, Si, P and S were on average 6 to 7% larger than all-electron PySCF's, by up to 0.6 eV, and some metals' were off by as large a share or more. A small shift whose initial- and final-state parts nearly cancel can be off by a larger one. A member with unlike atoms of an element gives the sort that its note names. Unless the quantity names an element, that atom can be of another element from one member to the next, as the one that binds comes first. Outside metals each face has its own zero, its vacuum level, so a change of binding energy between faces includes that of their potentials, and spectra wouldn't show it as it stands. Members can differ in their site and coverage, and their own records have the known errors."], "members": [{"member": "bare Cu(111)", "note": "1s of N in W(NtBu)2(NMe2)2, bonded to C and W, and to Cu of the surface; counted from free W(NtBu)2(NMe2)2's N bonded to C and W; its sort is unchecked against measurements", "r²SCAN": 0.36, "RPBE": 0.23, "PBEsol": 0.41}, {"member": "bare Ru(0001)", "note": "1s of N in W(NtBu)2(NMe2)2, bonded to C and W, and to 2 Ru of the surface; counted from free W(NtBu)2(NMe2)2's N bonded to C and W; its own record has a doubt; its sort is unchecked against measurements", "r²SCAN": 0.05, "RPBE": 0.07, "PBEsol": 0.3}, {"member": "bare Mo(110)", "note": "1s of N in W(NtBu)2(NMe2)2, bonded to C and W, and to Mo of the surface; counted from free W(NtBu)2(NMe2)2's N bonded to C and W; its own record has a doubt; its sort is unchecked against measurements", "r²SCAN": -0.53, "RPBE": -0.55, "PBEsol": -0.36}, {"member": "β-Si₃N₄(0001) with 6.0 NH₂ and 6.0 NH per nm²", "note": "1s of N in W(NtBu)2(NMe2)2 (which has no bond to the surface), bonded to C and W; counted from free W(NtBu)2(NMe2)2's N bonded to C and W; its sort is unchecked against measurements", "r²SCAN": -0.72, "HSE06": -0.72, "PBEsol": -0.77}, {"member": "hydroxylated α-Al₂O₃(0001), with 15.3 bridging OH per nm²", "note": "1s of N in W(NtBu)2(NMe2)2 (which has no bond to the surface), bonded to C and W; counted from free W(NtBu)2(NMe2)2's N bonded to C and W; its sort is unchecked against measurements", "r²SCAN": -0.62, "HSE06": -0.61, "PBEsol": -0.66}, {"member": "hydroxylated monoclinic HfO₂(-111), with 2.3 terminal OH and 2.3 bridging OH per nm²", "note": "1s of N in W(NtBu)2(NMe2)2, bonded to C and W; counted from free W(NtBu)2(NMe2)2's N bonded to C and W; its sort is unchecked against measurements", "r²SCAN": 0.22, "HSE06": 0.24, "PBEsol": 0.19}, {"member": "α-cristobalite SiO₂(101) with 4.9 single silanols per nm²", "note": "1s of N in W(NtBu)2(NMe2)2 (which has no bond to the surface), bonded to C and W; counted from free W(NtBu)2(NMe2)2's N bonded to C and W; its sort is unchecked against measurements", "r²SCAN": 0.9, "HSE06": 0.92, "PBEsol": 0.86}, {"member": "α-cristobalite SiO₂(101) with 2.4 OSiMe₃ and 2.4 OH per nm²", "note": "1s of N in W(NtBu)2(NMe2)2 (which has no bond to the surface), bonded to C and W; counted from free W(NtBu)2(NMe2)2's N bonded to C and W; its sort is unchecked against measurements", "r²SCAN": -0.76, "HSE06": -0.75, "PBEsol": -0.8}], "agreement": {"margin": 0.1, "all methods": {"on_each_member's_sign": {"agree": 7, "disagree": 0, "too_close_to_tell": 1}, "on_each_pair's_order": {"agree": 24, "disagree": 1, "too_close_to_tell": 3}}, "PBEsol against r²SCAN": {"on_each_member's_sign": {"agree": 7, "disagree": 0, "too_close_to_tell": 1}, "on_each_pair's_order": {"agree": 24, "disagree": 1, "too_close_to_tell": 3}, "mean_difference": 0.0337, "mean_absolute_difference_as_percent_of_the_mean_size": 16.1, "mean_absolute_difference_in_changes_between_members_as_percent_of_their_mean_size": 17.0}, "HSE06 against r²SCAN": {"on_each_member's_sign": {"agree": 5, "disagree": 0}, "on_each_pair's_order": {"agree": 8, "disagree": 0, "too_close_to_tell": 2}, "mean_difference": 0.012, "mean_absolute_difference_as_percent_of_the_mean_size": 1.9, "mean_absolute_difference_in_changes_between_members_as_percent_of_their_mean_size": 1.2}, "RPBE against r²SCAN": {"on_each_member's_sign": {"agree": 2, "disagree": 0, "too_close_to_tell": 1}, "on_each_pair's_order": {"agree": 3, "disagree": 0}, "mean_difference": -0.0433, "mean_absolute_difference_as_percent_of_the_mean_size": 18.1, "mean_absolute_difference_in_changes_between_members_as_percent_of_their_mean_size": 16.9}}}, {"quantity": "shift from free W(NtBu)2(NMe2)2's C bonded to N and 3 C, in eV", "methods_and_checks": ["Plane-wave PAW DFT in VASP 6.6.1, as the difference of total energies with and without a core hole, corrected on a surface for the hole's periodic images. Each functional takes the same structure, which r²SCAN+rVV10 in our DFT code relaxed, mostly from a learned potential's proposal. Each element's binding energies are tied to one measured line, so the functionals' agreement on their size shows little, and it's their changes between members that test them. The runs have a frozen core, and on our test molecules r²SCAN's 2p shifts of Al, Si, P and S were on average 6 to 7% larger than all-electron PySCF's, by up to 0.6 eV, and some metals' were off by as large a share or more. A small shift whose initial- and final-state parts nearly cancel can be off by a larger one. A member with unlike atoms of an element gives the sort that its note names. Unless the quantity names an element, that atom can be of another element from one member to the next, as the one that binds comes first. Outside metals each face has its own zero, its vacuum level, so a change of binding energy between faces includes that of their potentials, and spectra wouldn't show it as it stands. Members can differ in their site and coverage, and their own records have the known errors."], "members": [{"member": "bare Cu(111)", "note": "1s of C in W(NtBu)2(NMe2)2, bonded to N and 3 C; counted from free W(NtBu)2(NMe2)2's C bonded to N and 3 C; its sort is unchecked against measurements", "r²SCAN": 0.11, "RPBE": -0.06, "PBEsol": 0.09}, {"member": "bare Ru(0001)", "note": "1s of C in W(NtBu)2(NMe2)2, bonded to N and 3 C; counted from free W(NtBu)2(NMe2)2's C bonded to N and 3 C; its own record has a doubt; its sort is unchecked against measurements", "r²SCAN": -0.27, "RPBE": -0.38, "PBEsol": -0.19}, {"member": "bare Mo(110)", "note": "1s of C in W(NtBu)2(NMe2)2, bonded to N and 3 C; counted from free W(NtBu)2(NMe2)2's C bonded to N and 3 C; its own record has a doubt; its sort is unchecked against measurements", "r²SCAN": -0.42, "RPBE": -0.54, "PBEsol": -0.36}, {"member": "β-Si₃N₄(0001) with 6.0 NH₂ and 6.0 NH per nm²", "note": "1s of C in W(NtBu)2(NMe2)2 (which has no bond to the surface), bonded to N and 3 C; counted from free W(NtBu)2(NMe2)2's C bonded to N and 3 C; its sort is unchecked against measurements", "r²SCAN": -0.77, "HSE06": -0.78, "PBEsol": -0.81}, {"member": "hydroxylated α-Al₂O₃(0001), with 15.3 bridging OH per nm²", "note": "1s of C in W(NtBu)2(NMe2)2 (which has no bond to the surface), bonded to N and 3 C; counted from free W(NtBu)2(NMe2)2's C bonded to N and 3 C; its sort is unchecked against measurements", "r²SCAN": -0.64, "HSE06": -0.65, "PBEsol": -0.68}, {"member": "hydroxylated monoclinic HfO₂(-111), with 2.3 terminal OH and 2.3 bridging OH per nm²", "note": "1s of C in W(NtBu)2(NMe2)2, bonded to N and 3 C; counted from free W(NtBu)2(NMe2)2's C bonded to N and 3 C; its sort is unchecked against measurements", "r²SCAN": 0.1, "HSE06": 0.1, "PBEsol": 0.07}, {"member": "α-cristobalite SiO₂(101) with 4.9 single silanols per nm²", "note": "1s of C in W(NtBu)2(NMe2)2 (which has no bond to the surface), bonded to N and 3 C; counted from free W(NtBu)2(NMe2)2's C bonded to N and 3 C; its sort is unchecked against measurements", "r²SCAN": 0.52, "HSE06": 0.52, "PBEsol": 0.49}, {"member": "α-cristobalite SiO₂(101) with 2.4 OSiMe₃ and 2.4 OH per nm²", "note": "1s of C in W(NtBu)2(NMe2)2 (which has no bond to the surface), bonded to N and 3 C; counted from free W(NtBu)2(NMe2)2's C bonded to N and 3 C; its sort is unchecked against measurements", "r²SCAN": -0.58, "HSE06": -0.58, "PBEsol": -0.61}], "agreement": {"margin": 0.1, "all methods": {"on_each_member's_sign": {"agree": 6, "disagree": 0, "too_close_to_tell": 2}, "on_each_pair's_order": {"agree": 26, "disagree": 0, "too_close_to_tell": 2}}, "PBEsol against r²SCAN": {"on_each_member's_sign": {"agree": 6, "disagree": 0, "too_close_to_tell": 2}, "on_each_pair's_order": {"agree": 26, "disagree": 0, "too_close_to_tell": 2}, "mean_difference": -0.00625, "mean_absolute_difference_as_percent_of_the_mean_size": 9.7, "mean_absolute_difference_in_changes_between_members_as_percent_of_their_mean_size": 9.2}, "HSE06 against r²SCAN": {"on_each_member's_sign": {"agree": 4, "disagree": 0, "too_close_to_tell": 1}, "on_each_pair's_order": {"agree": 9, "disagree": 0, "too_close_to_tell": 1}, "mean_difference": -0.004, "mean_absolute_difference_as_percent_of_the_mean_size": 0.8, "mean_absolute_difference_in_changes_between_members_as_percent_of_their_mean_size": 0.9}, "RPBE against r²SCAN": {"on_each_member's_sign": {"agree": 2, "disagree": 0, "too_close_to_tell": 1}, "on_each_pair's_order": {"agree": 3, "disagree": 0}, "mean_difference": -0.133, "mean_absolute_difference_as_percent_of_the_mean_size": 50.0, "mean_absolute_difference_in_changes_between_members_as_percent_of_their_mean_size": 11.3}}}, {"quantity": "shift from free W(NtBu)2(NMe2)2's C bonded to 3 H and C, in eV", "methods_and_checks": ["Plane-wave PAW DFT in VASP 6.6.1, as the difference of total energies with and without a core hole, corrected on a surface for the hole's periodic images. Each functional takes the same structure, which r²SCAN+rVV10 in our DFT code relaxed, mostly from a learned potential's proposal. Each element's binding energies are tied to one measured line, so the functionals' agreement on their size shows little, and it's their changes between members that test them. The runs have a frozen core, and on our test molecules r²SCAN's 2p shifts of Al, Si, P and S were on average 6 to 7% larger than all-electron PySCF's, by up to 0.6 eV, and some metals' were off by as large a share or more. A small shift whose initial- and final-state parts nearly cancel can be off by a larger one. A member with unlike atoms of an element gives the sort that its note names. Unless the quantity names an element, that atom can be of another element from one member to the next, as the one that binds comes first. Outside metals each face has its own zero, its vacuum level, so a change of binding energy between faces includes that of their potentials, and spectra wouldn't show it as it stands. Members can differ in their site and coverage, and their own records have the known errors."], "members": [{"member": "bare Cu(111)", "note": "1s of C in W(NtBu)2(NMe2)2, bonded to 3 H and C; counted from free W(NtBu)2(NMe2)2's C bonded to 3 H and C; its own record has a doubt; its sort is unchecked against measurements. With a hole in every cell the work function is under 2 eV, so the species probably draws too many electrons.", "r²SCAN": 0.21, "RPBE": 0.06, "PBEsol": 0.21}, {"member": "bare Ru(0001)", "note": "1s of C in W(NtBu)2(NMe2)2, bonded to 3 H and C, and to Ru of the surface; counted from free W(NtBu)2(NMe2)2's C bonded to 3 H and C; its own record has a doubt; its sort is unchecked against measurements", "r²SCAN": -0.46, "RPBE": -0.61, "PBEsol": -0.4}, {"member": "bare Mo(110)", "note": "1s of C in W(NtBu)2(NMe2)2, bonded to 3 H and C; counted from free W(NtBu)2(NMe2)2's C bonded to 3 H and C; its own record has a doubt; its sort is unchecked against measurements", "r²SCAN": -0.78, "RPBE": -0.92, "PBEsol": -0.73}, {"member": "β-Si₃N₄(0001) with 6.0 NH₂ and 6.0 NH per nm²", "note": "1s of C in W(NtBu)2(NMe2)2 (which has no bond to the surface), bonded to 3 H and C; counted from free W(NtBu)2(NMe2)2's C bonded to 3 H and C; its sort is unchecked against measurements", "r²SCAN": -0.77, "HSE06": -0.77, "PBEsol": -0.8}, {"member": "hydroxylated α-Al₂O₃(0001), with 15.3 bridging OH per nm²", "note": "1s of C in W(NtBu)2(NMe2)2 (which has no bond to the surface), bonded to 3 H and C; counted from free W(NtBu)2(NMe2)2's C bonded to 3 H and C; its sort is unchecked against measurements", "r²SCAN": -0.76, "HSE06": -0.76, "PBEsol": -0.8}, {"member": "hydroxylated monoclinic HfO₂(-111), with 2.3 terminal OH and 2.3 bridging OH per nm²", "note": "1s of C in W(NtBu)2(NMe2)2, bonded to 3 H and C; counted from free W(NtBu)2(NMe2)2's C bonded to 3 H and C; its sort is unchecked against measurements", "r²SCAN": 0.11, "HSE06": 0.11, "PBEsol": 0.08}, {"member": "α-cristobalite SiO₂(101) with 4.9 single silanols per nm²", "note": "1s of C in W(NtBu)2(NMe2)2 (which has no bond to the surface), bonded to 3 H and C; counted from free W(NtBu)2(NMe2)2's C bonded to 3 H and C; its sort is unchecked against measurements", "r²SCAN": 0.54, "HSE06": 0.55, "PBEsol": 0.52}, {"member": "α-cristobalite SiO₂(101) with 2.4 OSiMe₃ and 2.4 OH per nm²", "note": "1s of C in W(NtBu)2(NMe2)2 (which has no bond to the surface), bonded to 3 H and C; counted from free W(NtBu)2(NMe2)2's C bonded to 3 H and C; its sort is unchecked against measurements", "r²SCAN": -0.63, "HSE06": -0.62, "PBEsol": -0.66}], "agreement": {"margin": 0.1, "all methods": {"on_each_member's_sign": {"agree": 6, "disagree": 0, "too_close_to_tell": 2}, "on_each_pair's_order": {"agree": 23, "disagree": 0, "too_close_to_tell": 5}}, "PBEsol against r²SCAN": {"on_each_member's_sign": {"agree": 7, "disagree": 0, "too_close_to_tell": 1}, "on_each_pair's_order": {"agree": 23, "disagree": 0, "too_close_to_tell": 5}, "mean_difference": -0.005, "mean_absolute_difference_as_percent_of_the_mean_size": 6.1, "mean_absolute_difference_in_changes_between_members_as_percent_of_their_mean_size": 7.1}, "HSE06 against r²SCAN": {"on_each_member's_sign": {"agree": 5, "disagree": 0}, "on_each_pair's_order": {"agree": 9, "disagree": 0, "too_close_to_tell": 1}, "mean_difference": 0.004, "mean_absolute_difference_as_percent_of_the_mean_size": 0.7, "mean_absolute_difference_in_changes_between_members_as_percent_of_their_mean_size": 0.9}, "RPBE against r²SCAN": {"on_each_member's_sign": {"agree": 2, "disagree": 0, "too_close_to_tell": 1}, "on_each_pair's_order": {"agree": 3, "disagree": 0}, "mean_difference": -0.147, "mean_absolute_difference_as_percent_of_the_mean_size": 30.3, "mean_absolute_difference_in_changes_between_members_as_percent_of_their_mean_size": 1.0}}}, {"quantity": "shift from the substrate's own line, of a surface atom that the species has changed, in eV", "methods_and_checks": ["Plane-wave PAW DFT in VASP 6.6.1, as the difference of total energies with and without a core hole, corrected on a surface for the hole's periodic images. Each functional takes the same structure, which r²SCAN+rVV10 in our DFT code relaxed, mostly from a learned potential's proposal. Each element's binding energies are tied to one measured line, so the functionals' agreement on their size shows little, and it's their changes between members that test them. The runs have a frozen core, and on our test molecules r²SCAN's 2p shifts of Al, Si, P and S were on average 6 to 7% larger than all-electron PySCF's, by up to 0.6 eV, and some metals' were off by as large a share or more. A small shift whose initial- and final-state parts nearly cancel can be off by a larger one. A member with unlike atoms of an element gives the sort that its note names. Unless the quantity names an element, that atom can be of another element from one member to the next, as the one that binds comes first. Outside metals each face has its own zero, its vacuum level, so a change of binding energy between faces includes that of their potentials, and spectra wouldn't show it as it stands. Members can differ in their site and coverage, and their own records have the known errors."], "members": [{"member": "bare Cu(111)", "note": "2p3/2 of surface Cu bonded to 9 Cu, and to N of the species; the mean of 1 at -0.26 and 2 at -0.12 in r²SCAN; its sort is unchecked against measurements", "r²SCAN": -0.17, "RPBE": -0.17, "PBEsol": -0.17}, {"member": "bare Ru(0001)", "note": "3d5/2 of surface Ru bonded to 9 Ru, and to N of the species; its own record has a doubt; its sort is unchecked against measurements", "r²SCAN": -0.23, "RPBE": -0.21, "PBEsol": -0.19}, {"member": "bare Mo(110)", "note": "3d5/2 of surface Mo bonded to 10 Mo, and to N of the species; its own record has a doubt; its sort is unchecked against measurements", "r²SCAN": -0.03, "RPBE": -0.05, "PBEsol": -0.05}, {"member": "hydroxylated monoclinic HfO₂(-111), with 2.3 terminal OH and 2.3 bridging OH per nm²", "note": "4f7/2 of surface Hf bonded to 6 O, and to N of the species; its sort is unchecked against measurements", "r²SCAN": -0.06, "HSE06": -0.05, "PBEsol": -0.07}], "agreement": {"margin": 0.1, "all methods": {"on_each_member's_sign": {"agree": 2, "disagree": 0, "too_close_to_tell": 2}, "on_each_pair's_order": {"agree": 3, "disagree": 0, "too_close_to_tell": 3}}, "PBEsol against r²SCAN": {"on_each_member's_sign": {"agree": 2, "disagree": 0, "too_close_to_tell": 2}, "on_each_pair's_order": {"agree": 3, "disagree": 0, "too_close_to_tell": 3}, "mean_difference": 0.0025, "mean_absolute_difference_as_percent_of_the_mean_size": 14.3, "mean_absolute_difference_in_changes_between_members_as_percent_of_their_mean_size": 26.8}, "RPBE against r²SCAN": {"on_each_member's_sign": {"agree": 2, "disagree": 0, "too_close_to_tell": 1}, "on_each_pair's_order": {"agree": 2, "disagree": 0, "too_close_to_tell": 1}, "mean_difference": 0.0, "mean_absolute_difference_as_percent_of_the_mean_size": 9.3, "mean_absolute_difference_in_changes_between_members_as_percent_of_their_mean_size": 20.0}}}, {"quantity": "W 4f7/2 binding energy from the clean face's vacuum level, in eV", "methods_and_checks": ["Plane-wave PAW DFT in VASP 6.6.1, as the difference of total energies with and without a core hole, corrected on a surface for the hole's periodic images. Each functional takes the same structure, which r²SCAN+rVV10 in our DFT code relaxed, mostly from a learned potential's proposal. Each element's binding energies are tied to one measured line, so the functionals' agreement on their size shows little, and it's their changes between members that test them. The runs have a frozen core, and on our test molecules r²SCAN's 2p shifts of Al, Si, P and S were on average 6 to 7% larger than all-electron PySCF's, by up to 0.6 eV, and some metals' were off by as large a share or more. A small shift whose initial- and final-state parts nearly cancel can be off by a larger one. A member with unlike atoms of an element gives the sort that its note names. Unless the quantity names an element, that atom can be of another element from one member to the next, as the one that binds comes first. Outside metals each face has its own zero, its vacuum level, so a change of binding energy between faces includes that of their potentials, and spectra wouldn't show it as it stands. Members can differ in their site and coverage, and their own records have the known errors."], "members": [{"member": "β-Si₃N₄(0001) with 6.0 NH₂ and 6.0 NH per nm²", "note": "4f7/2 of W in W(NtBu)2(NMe2)2 (which has no bond to the surface), bonded to 4 N; its sort is unchecked against measurements", "r²SCAN": 37.51, "HSE06": 37.68, "PBEsol": 37.2}, {"member": "hydroxylated α-Al₂O₃(0001), with 15.3 bridging OH per nm²", "note": "4f7/2 of W in W(NtBu)2(NMe2)2 (which has no bond to the surface), bonded to 4 N; its sort is unchecked against measurements", "r²SCAN": 37.55, "HSE06": 37.72, "PBEsol": 37.23}, {"member": "hydroxylated monoclinic HfO₂(-111), with 2.3 terminal OH and 2.3 bridging OH per nm²", "note": "4f7/2 of W in W(NtBu)2(NMe2)2, bonded to 4 N, and to O of the surface; its sort is unchecked against measurements", "r²SCAN": 38.49, "HSE06": 38.64, "PBEsol": 38.21}, {"member": "α-cristobalite SiO₂(101) with 4.9 single silanols per nm²", "note": "4f7/2 of W in W(NtBu)2(NMe2)2 (which has no bond to the surface), bonded to 4 N; its sort is unchecked against measurements", "r²SCAN": 39.02, "HSE06": 39.2, "PBEsol": 38.72}, {"member": "α-cristobalite SiO₂(101) with 2.4 OSiMe₃ and 2.4 OH per nm²", "note": "4f7/2 of W in W(NtBu)2(NMe2)2 (which has no bond to the surface), bonded to 4 N; its sort is unchecked against measurements", "r²SCAN": 37.5, "HSE06": 37.66, "PBEsol": 37.19}], "agreement": {"margin": 0.1, "all methods": {"on_each_member's_sign": {"agree": 5, "disagree": 0}, "on_each_pair's_order": {"agree": 7, "disagree": 0, "too_close_to_tell": 3}}, "HSE06 against r²SCAN": {"on_each_member's_sign": {"agree": 5, "disagree": 0}, "on_each_pair's_order": {"agree": 7, "disagree": 0, "too_close_to_tell": 3}, "mean_difference": 0.166, "mean_absolute_difference_as_percent_of_the_mean_size": 0.4, "mean_absolute_difference_in_changes_between_members_as_percent_of_their_mean_size": 1.7}, "PBEsol against r²SCAN": {"on_each_member's_sign": {"agree": 5, "disagree": 0}, "on_each_pair's_order": {"agree": 7, "disagree": 0, "too_close_to_tell": 3}, "mean_difference": -0.304, "mean_absolute_difference_as_percent_of_the_mean_size": 0.8, "mean_absolute_difference_in_changes_between_members_as_percent_of_their_mean_size": 2.2}}}, {"quantity": "N 1s binding energy from the clean face's vacuum level, in eV", "methods_and_checks": ["Plane-wave PAW DFT in VASP 6.6.1, as the difference of total energies with and without a core hole, corrected on a surface for the hole's periodic images. Each functional takes the same structure, which r²SCAN+rVV10 in our DFT code relaxed, mostly from a learned potential's proposal. Each element's binding energies are tied to one measured line, so the functionals' agreement on their size shows little, and it's their changes between members that test them. The runs have a frozen core, and on our test molecules r²SCAN's 2p shifts of Al, Si, P and S were on average 6 to 7% larger than all-electron PySCF's, by up to 0.6 eV, and some metals' were off by as large a share or more. A small shift whose initial- and final-state parts nearly cancel can be off by a larger one. A member with unlike atoms of an element gives the sort that its note names. Unless the quantity names an element, that atom can be of another element from one member to the next, as the one that binds comes first. Outside metals each face has its own zero, its vacuum level, so a change of binding energy between faces includes that of their potentials, and spectra wouldn't show it as it stands. Members can differ in their site and coverage, and their own records have the known errors."], "members": [{"member": "β-Si₃N₄(0001) with 6.0 NH₂ and 6.0 NH per nm²", "note": "1s of N in W(NtBu)2(NMe2)2 (which has no bond to the surface), bonded to 2 C and W; its sort is unchecked against measurements", "r²SCAN": 402.6, "HSE06": 402.64, "PBEsol": 402.73}, {"member": "hydroxylated α-Al₂O₃(0001), with 15.3 bridging OH per nm²", "note": "1s of N in W(NtBu)2(NMe2)2 (which has no bond to the surface), bonded to 2 C and W; its sort is unchecked against measurements", "r²SCAN": 402.63, "HSE06": 402.68, "PBEsol": 402.76}, {"member": "hydroxylated monoclinic HfO₂(-111), with 2.3 terminal OH and 2.3 bridging OH per nm²", "note": "1s of N in W(NtBu)2(NMe2)2, bonded to 2 C and W, and to Hf of the surface; its sort is unchecked against measurements", "r²SCAN": 403.01, "HSE06": 403.11, "PBEsol": 403.19}, {"member": "α-cristobalite SiO₂(101) with 4.9 single silanols per nm²", "note": "1s of N in W(NtBu)2(NMe2)2 (which has no bond to the surface), bonded to 2 C and W; its sort is unchecked against measurements", "r²SCAN": 404.08, "HSE06": 404.15, "PBEsol": 404.24}, {"member": "α-cristobalite SiO₂(101) with 2.4 OSiMe₃ and 2.4 OH per nm²", "note": "1s of N in W(NtBu)2(NMe2)2 (which has no bond to the surface), bonded to 2 C and W; its sort is unchecked against measurements", "r²SCAN": 402.47, "HSE06": 402.49, "PBEsol": 402.61}], "agreement": {"margin": 0.1, "all methods": {"on_each_member's_sign": {"agree": 5, "disagree": 0}, "on_each_pair's_order": {"agree": 9, "disagree": 0, "too_close_to_tell": 1}}, "HSE06 against r²SCAN": {"on_each_member's_sign": {"agree": 5, "disagree": 0}, "on_each_pair's_order": {"agree": 9, "disagree": 0, "too_close_to_tell": 1}, "mean_difference": 0.056, "mean_absolute_difference_as_percent_of_the_mean_size": 0.0, "mean_absolute_difference_in_changes_between_members_as_percent_of_their_mean_size": 5.2}, "PBEsol against r²SCAN": {"on_each_member's_sign": {"agree": 5, "disagree": 0}, "on_each_pair's_order": {"agree": 9, "disagree": 0, "too_close_to_tell": 1}, "mean_difference": 0.148, "mean_absolute_difference_as_percent_of_the_mean_size": 0.0, "mean_absolute_difference_in_changes_between_members_as_percent_of_their_mean_size": 3.6}}}, {"quantity": "C 1s binding energy from the clean face's vacuum level, in eV", "methods_and_checks": ["Plane-wave PAW DFT in VASP 6.6.1, as the difference of total energies with and without a core hole, corrected on a surface for the hole's periodic images. Each functional takes the same structure, which r²SCAN+rVV10 in our DFT code relaxed, mostly from a learned potential's proposal. Each element's binding energies are tied to one measured line, so the functionals' agreement on their size shows little, and it's their changes between members that test them. The runs have a frozen core, and on our test molecules r²SCAN's 2p shifts of Al, Si, P and S were on average 6 to 7% larger than all-electron PySCF's, by up to 0.6 eV, and some metals' were off by as large a share or more. A small shift whose initial- and final-state parts nearly cancel can be off by a larger one. A member with unlike atoms of an element gives the sort that its note names. Unless the quantity names an element, that atom can be of another element from one member to the next, as the one that binds comes first. Outside metals each face has its own zero, its vacuum level, so a change of binding energy between faces includes that of their potentials, and spectra wouldn't show it as it stands. Members can differ in their site and coverage, and their own records have the known errors."], "members": [{"member": "β-Si₃N₄(0001) with 6.0 NH₂ and 6.0 NH per nm²", "note": "1s of C in W(NtBu)2(NMe2)2 (which has no bond to the surface), bonded to 3 H and N; its sort is unchecked against measurements", "r²SCAN": 289.96, "HSE06": 289.98, "PBEsol": 289.88}, {"member": "hydroxylated α-Al₂O₃(0001), with 15.3 bridging OH per nm²", "note": "1s of C in W(NtBu)2(NMe2)2 (which has no bond to the surface), bonded to 3 H and N; its sort is unchecked against measurements", "r²SCAN": 289.98, "HSE06": 290.0, "PBEsol": 289.9}, {"member": "hydroxylated monoclinic HfO₂(-111), with 2.3 terminal OH and 2.3 bridging OH per nm²", "note": "1s of C in W(NtBu)2(NMe2)2, bonded to 3 H and N; its sort is unchecked against measurements", "r²SCAN": 289.86, "HSE06": 289.88, "PBEsol": 289.81}, {"member": "α-cristobalite SiO₂(101) with 4.9 single silanols per nm²", "note": "1s of C in W(NtBu)2(NMe2)2 (which has no bond to the surface), bonded to 3 H and N; its sort is unchecked against measurements", "r²SCAN": 291.27, "HSE06": 291.3, "PBEsol": 291.2}, {"member": "α-cristobalite SiO₂(101) with 2.4 OSiMe₃ and 2.4 OH per nm²", "note": "1s of C in W(NtBu)2(NMe2)2 (which has no bond to the surface), bonded to 3 H and N; its sort is unchecked against measurements", "r²SCAN": 289.96, "HSE06": 289.98, "PBEsol": 289.89}], "agreement": {"margin": 0.1, "all methods": {"on_each_member's_sign": {"agree": 5, "disagree": 0}, "on_each_pair's_order": {"agree": 4, "disagree": 0, "too_close_to_tell": 6}}, "HSE06 against r²SCAN": {"on_each_member's_sign": {"agree": 5, "disagree": 0}, "on_each_pair's_order": {"agree": 5, "disagree": 0, "too_close_to_tell": 5}, "mean_difference": 0.022, "mean_absolute_difference_as_percent_of_the_mean_size": 0.0, "mean_absolute_difference_in_changes_between_members_as_percent_of_their_mean_size": 0.7}, "PBEsol against r²SCAN": {"on_each_member's_sign": {"agree": 5, "disagree": 0}, "on_each_pair's_order": {"agree": 4, "disagree": 0, "too_close_to_tell": 6}, "mean_difference": -0.07, "mean_absolute_difference_as_percent_of_the_mean_size": 0.0, "mean_absolute_difference_in_changes_between_members_as_percent_of_their_mean_size": 2.5}}}]}